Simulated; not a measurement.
{"formula": "AgPdTe2", "space_group": "Pmma", "property": "plasma frequency and Fermi velocity", "method": {"name": "r²SCAN", "program": "The DFT code and BoltzTraP2 26.3.1", "known_error": "In our tests on 28 metals, its plasma frequencies missed the measured ones by 13% in the median and were mostly too high, most of all in the magnets Fe and FeSn, at 1.7 and 2.6 times the measured."}, "notes": ["BoltzTraP2 interpolated the bands from 480 irreducible k-points. The sums over the Fermi surface are at 300 K, without spin–orbit coupling. The plasma frequency is Drude's, unscreened. All electrons are taken to have one mean free path λ, which isn't calculated. Correlations that make electrons heavier are left out."], "values": {"plasma_frequency_eV": 4.48, "rms_fermi_velocity_1e5_m_per_s": 6.12, "resistivity_times_mean_free_path_1e-16_ohm_m2": 16.2, "lowest_plasma_frequency_eV": 3.76, "highest_plasma_frequency_eV": 5.04, "resistivity_times_mean_free_path_along_best_axis_1e-16_ohm_m2": 13.1, "resistivity_times_mean_free_path_along_worst_axis_1e-16_ohm_m2": 21.6}, "structure": {"cell": {"a": 5.806, "b": 4.276, "c": 7.571}, "sites": [["Ag", "2a", 0, 0, 0], ["Pd", "2d", 0, 0.5, 0.5], ["Te", "2e", 0.25, 0, 0.3541], ["Te", "2f", 0.25, 0.5, 0.8122]], "relaxed_in": "r²SCAN", "starting_structure": "a calculated one from the Alexandria database"}, "ground_state": {"method": "r²SCAN", "program": "dft", "energy_above_hull_meV_per_atom": 64, "magnetic_order": "none"}, "notes_on_the_results": {"notes": ["The plasma frequency is 5.04 eV along a, 4.55 along b and 3.76 along c, with a root mean square of 4.48. On their own k-mesh, these sums have 0.48 states per eV and atom at the Fermi level.", "The resistivity times λ is 13.1 × 10⁻¹⁶ Ω m² along a, 16.0 along b and 21.6 along c, with a harmonic mean of 16.2."]}, "run_times": {"this_property": ["r²SCAN single point with band energies (8 atoms, 240 k-points, bands at 84 k-points): 23 s on 4 vCPUs (AMD EPYC).", "r²SCAN single point with band energies, 4 runs (8 atoms, 240 k-points): from 10 s (bands at 192 k-points) to 25 s (bands at 320 k-points) on 16 vCPUs (AMD EPYC), summing to 71 s.", "BoltzTraP2, band interpolation and Boltzmann transport, 3 runs (8 atoms, 6 bands): from 4 s (192 irreducible k-points) to 6 s (480 irreducible k-points) on 4 vCPUs (AMD EPYC), summing to 16 s.", "Together these used 22 vCPU-minutes."]}}